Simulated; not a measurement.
{"step": "Si2H6* → 2 SiH3*", "face": "C54-TiSi₂(131)", "about": "Part of a network of reactions for the thermal atomic layer deposition of TiSi2 on itself. The slab was cut from the crystal at rev-vdW-DF2's lattice (a = 4.805, b = 8.267, c = 8.541 Å), and is 7.5 Å thick, with its lowest 50% of atoms held and Si and Ti outermost. In rev-vdW-DF2 its surface energy is 10% above that of the lowest face that was tried, (111), at chemical potentials midway between those of the film's equilibria with its two neighbouring solids. In rev-vdW-DF2's tests of this slab with Cl, CO and an adatom, a finer k-mesh than the energies' moved an energy of adsorption by up to 0.01 eV (0.8%), a wider cell (where the site was the same) by 0.008 eV (0.5%), and more held layers by 0.01 eV (0.7%), where the percentages are of those energies' mean size. By rev-vdW-DF2's static energies this ending would take up more Si even at the film's Si-poor limit, so a lone fragment here binds to a face that would probably be partly covered. The film is taken to be this form of the crystal, though it may grow in another, or be amorphous.", "method": "Plane-wave PAW DFT in our DFT code. rev-vdW-DF2 made the structures and vibrations, from starts that learned potentials proposed, and r²SCAN+rVV10, optB88-vdW and RPBE are single points on those structures. optB88-vdW is close kin to rev-vdW-DF2, so their agreement shows little, and RPBE has no dispersion, so it binds large fragments too weakly. A star marks what is adsorbed. Each fragment is alone in its cell on a clean face, where a film that grows is crowded and rough. Energies are electronic, with no zero-point energy unless they say so. The slab is Ti24Si48, with its lowest 36 atoms held, in a cell of 1.11 nm² by 25 Å, with a dipole correction. Its k-mesh is 2×2 shifted for structures and 3×3 shifted for energies, which are extrapolated from a Gaussian smearing of 0.2 eV. Each energy had a search for lower electronic states. rev-vdW-DF2's also tested for a magnet, and the other methods have spin only where it found one. Wavenumbers are with the slab held still, so by the reduced mass the stretch of a bond to one of its atoms is too low, by up to about half where that atom is much the lighter. Reactants and products are each at their lowest found, and apart, from runs that aren't among those timed here. For a metal complex that any cycle doses, a whole silane, H2, O2, O3 and N2O, that is only among the forms in which it lands from the gas. Free molecules and solids were relaxed in rev-vdW-DF2 too, in cells and meshes of their own, and each method has one cutoff for them and the slab. Atoms count as bonded within 1.22 times the sum of their covalent radii plus 0.1 Å, and hollows of different stacking aren't told apart.", "search": "The learned potential PET-MAD began 36 scans and 80 guesses with the bonds half made, and refined the lowest, which it also tried at 24 other places. Another learned potential climbed from 32 copies of the lowest tops. DFT tried 1 of the lowest paths, and a lower one may exist. Moves between sites and conformers are taken to be faster than the step. One calculator jumped between all these structures, which is the likely cause of any warning on its trajectory's energy.", "known_errors": ["Against 15 barriers of small molecules on Ru, Rh, Ir and NiAl, derived from measurements (three are those of functionals that match molecular beams, one of them RPBE), the mean absolute error was 0.41 eV (46% of the mean size) in rev-vdW-DF2, 0.50 (55%) in r²SCAN+rVV10, 0.35 (39%) in optB88-vdW and 0.16 (18%) in RPBE. On average rev-vdW-DF2 put the 7 from the gas 0.56 eV (77%) too low, the 5 splittings on the surface 0.29 eV (31%) too low and the 3 recombinations 0.28 eV (22%) too high. In rev-vdW-DF2, 29 differences between them of over 0.2 eV (0.87 on average) were 58% off, and 86% had the right sign. So rev-vdW-DF2 missed our pass mark (0.2 eV and 25%, with differences under 50% off and 85% right in sign). RPBE met it. Trends between faces are barely tested. No measured case had a halogen, a precursor or a large ligand, or was on Mo or a silicide.", "A random 162 steps were searched again on PET-MAD alone, about three times as hard and from another seed. In rev-vdW-DF2 its top was over 0.1 eV lower (about 14% of a typical barrier) in 24, and that much higher in 11. Only 10 of the lower ones were converged saddles that lead to the products, and those were at most 0.5 eV lower.", "As a test of the program alone, VASP made r²SCAN+rVV10 single points on the same structures for 1099 steps of smaller fragments without spin. Its barriers differed from our DFT code's by a mean 0.004 eV (0.6% of their mean size), and by at most 0.03."], "outcome": "The top is a saddle that was converged on DFT's forces, with a negative curvature along its mode. DFT relaxations from its two sides gave the structures before and after it. Those could stop at 0.05 eV/Å, so either may be a shelf and no true minimum.", "top_above_the_reactants_eV": {"rev-vdW-DF2": 0.67, "r²SCAN+rVV10": 0.74, "optB88-vdW": 0.76, "RPBE": 0.76, "range": "0.09 eV, 12% of their mean size (0.09 eV without RPBE)"}, "top_above_the_free_molecule_eV": {"rev-vdW-DF2": -1.04, "r²SCAN+rVV10": -1.02, "optB88-vdW": -0.83, "RPBE": 0.09, "range": "1.13 eV, 152% of their mean size (0.21 eV without RPBE)", "signs": "differ, but only by RPBE's"}, "reaction_energy_eV": {"rev-vdW-DF2": -1.27, "r²SCAN+rVV10": -1.52, "optB88-vdW": -1.15, "RPBE": -1.27, "range": "0.37 eV, 28% of their mean size (0.37 eV without RPBE)", "signs": "agree"}, "rates": {"about": "By transition-state theory, at kT/h over the highest in free energy of the top and the two sides, with no tunnelling, diffusion or count of equivalent paths. Where two fragments meet, a constant is per site, and is to be multiplied by both coverages. The adsorbate's atoms vibrate harmonically on a rigid slab, with imaginary modes and those under 50 cm⁻¹ raised to that, which understates the entropy of what is loosely bound.", "°C": [200, 300, 400], "forward": {"rev-vdW-DF2_zero_point_change_to_the_top_eV": -0.06, "rev-vdW-DF2_prefactor_over_the_top_at_300_°C_per_s": "1.8e+12", "log10_rate_constant_per_s": {"rev-vdW-DF2": [5.8, 6.9, 7.7], "r²SCAN+rVV10": [5.0, 6.3, 7.2], "optB88-vdW": [4.8, 6.1, 7.1], "RPBE": [4.8, 6.1, 7.0], "range": [1.0, 0.8, 0.7], "range_without_RPBE": [1.0, 0.8, 0.6]}}, "backward": {"rev-vdW-DF2_zero_point_change_to_the_top_eV": -0.04, "rev-vdW-DF2_prefactor_over_the_top_at_300_°C_per_s": "3.8e+13", "log10_rate_constant_per_s": {"rev-vdW-DF2": [-6.8, -3.1, -0.6], "r²SCAN+rVV10": [-10.1, -5.9, -2.9], "optB88-vdW": [-6.4, -2.9, -0.4], "RPBE": [-7.7, -3.9, -1.3], "range": [3.7, 3.0, 2.5], "range_without_RPBE": [3.7, 3.0, 2.5]}}, "from_the_gas": {"about": "Of an ideal gas that is trapped at every collision, and then either leaves or takes this step, on 15 sites a nm².", "collisions_per_site_and_s_at_10_Pa": [10000.0, 9300.0, 8600.0], "log10_chance_per_collision": {"rev-vdW-DF2": [0.0, 0.0, 0.0], "r²SCAN+rVV10": [0.0, 0.0, 0.0], "optB88-vdW": [0.0, 0.0, 0.0], "RPBE": [-5.1, -5.0, -4.8], "range": [5.1, 5.0, 4.8], "range_without_RPBE": [0.0, 0.0, 0.0]}}}, "in_rev-vdW-DF2": {"apart": {"Si2H6*": "Si to 1 Si and 2 Ti; H to 1 Ti (×3); Si to 1 Ti", "SiH3*": "Si to 3 Si and 2 Ti; H to 1 Ti (×2)"}, "along_the_path": {"before": {"eV_against_the_top_on_the_structures_mesh": -0.3, "parting_Si1–Si5_Å": 2.46, "bonded": "Si to 1 Si and 1 Ti; H to 1 Ti (×4); Si to 1 Si and 2 Ti"}, "top": {"eV_against_the_top_on_the_structures_mesh": 0.0, "parting_Si1–Si5_Å": 3.14, "bonded": "Si to 1 Si and 1 Ti; H to 1 Ti (×4); Si to 1 Si and 2 Ti"}, "after": {"eV_against_the_top_on_the_structures_mesh": -1.2, "parting_Si1–Si5_Å": 4.89, "bonded": "Si to 1 Si and 2 Ti (×2); H to 1 Ti (×4)"}}, "at_the_top": {"bonds_to_the_slab_Å": {"Si1–Si(s)": [2.45], "Si1–Ti(s)": [2.5], "H3–Ti(s)": [2.02], "H4–Ti(s)": [1.97], "Si5–Ti(s)": [2.5, 2.62], "Si5–Si(s)": [2.68], "H7–Ti(s)": [1.81], "H8–Ti(s)": [1.89]}, "own_bonds_Å": {"Si1–H2": 1.5, "Si1–H3": 1.6, "Si1–H4": 1.62, "Si5–H6": 1.5, "Si5–H7": 1.73, "Si5–H8": 1.65}, "bader_charge_e": -0.96, "bader_charges_e": {"Si1": 1.45, "H2": -0.6, "H3": -0.6, "H4": -0.63, "Si5": 1.21, "H6": -0.62, "H7": -0.52, "H8": -0.64}, "work_function_eV": {"clean": 4.38, "with_it": 4.41}, "d_band_centre_of_the_bonded_atoms_when_clean_eV": 1.04, "largest_move_of_a_slab_atom_Å": 0.19, "wavenumbers_cm-1": "158i 81 132 176 232 264 350 374 428 449 480 504 689 832 918 921 1148 1321 1379 1469 1501 1592 2081 2131", "structure_Å": "Si1 0.00 0.00 2.06; H2 -0.07 -0.12 3.56; H3 -0.88 1.26 1.59; H4 -1.36 -0.83 1.77; Si5 2.81 1.34 1.61; H6 3.37 1.20 2.99; H7 3.44 -0.19 1.09; H8 2.39 2.92 1.81; Ti(s) -1.47 0.11 0.04; Si(s) 1.00 -0.95 0.04; Ti(s) 3.17 0.30 -0.63; Ti(s) 2.18 3.27 -0.03; Si(s) 4.74 2.22 -0.02"}}, "run_times": ["a search for a fragment's poses with the learned potential PET-MAD (80 atoms): 835 s on 16 vCPUs (Intel Xeon).", "a search for a step's saddles with the learned potential PET-MAD (80 atoms): 2,562 s on 16 vCPUs (AMD EPYC).", "rev-vdW-DF2 search for a saddle and its ends in our DFT code, with the learned potential PET-MAD choosing the steps, 2 runs (80 atoms): 383 to 414 s each on 16 vCPUs (AMD EPYC, Intel Xeon).", "rev-vdW-DF2 relaxation of a slab in our DFT code (72 atoms): 31 s on 16 vCPUs (AMD EPYC).", "rev-vdW-DF2 single point on a slab in our DFT code, with a search for lower electronic states, 3 runs (72 to 80 atoms): 14 to 344 s each on 16 vCPUs (AMD EPYC, Intel Xeon).", "r²SCAN+rVV10 single point on a slab in our DFT code, with a search for lower electronic states, 2 runs (72 to 80 atoms): 104 to 136 s each on 16 vCPUs (AMD EPYC, Intel Xeon).", "optB88-vdW single point on a slab in our DFT code, with a search for lower electronic states, 2 runs (72 to 80 atoms): 31 to 32 s each on 16 vCPUs (AMD EPYC).", "RPBE single point on a slab in our DFT code, with a search for lower electronic states, 2 runs (72 to 80 atoms): 31 to 40 s each on 16 vCPUs (AMD EPYC, Intel Xeon).", "searches for saddles and their ends with a learned potential, and not DFT (80 atoms): 30 s on one shared H100.", "rev-vdW-DF2 force constants of an adsorbate by finite differences in our DFT code, 2 runs (80 atoms): 242 to 352 s each on 16 vCPUs (AMD EPYC)."]}